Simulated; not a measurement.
{"formula": "Co2AlGe", "space_group": "P4/mmm", "property": "electric field gradients and quadrupole couplings", "method": {"name": "r²SCAN", "program": "dft", "known_error": "In our tests on 74 crystals, none a known magnet or with a U, 83 quadrupole couplings lay typically 10% from the measured ones, but small ones can be far off, and in four salts with nearly degenerate d orbitals Fe's Mössbauer splittings were mostly 1.6 to 3 times too large."}, "notes": ["The gradients are for atoms at rest. Vzz is the tensor's principal value of largest size. A coupling is the size of eQVzz/h, for the isotope's tabulated quadrupole moment Q (Stone, IAEA, INDC(NDS)-0833, 2021).", "The gradients are those of the magnetic state, whose order, uneven filling of the orbitals or slight distortion can give a site a gradient or an asymmetry that the structure's symmetry forbids. Where it makes a site's atoms differ, the largest is given. An NQR line leaves out the hyperfine field of that order, which would split it.", "The remaining notes are on the crystal's structure and ground state.", "r²SCAN puts the magnetic metals Cr, Fe and Co too low in energy beside many of their compounds, so one that has been made can seem unstable, most of all where that element is among its competing phases.", "r²SCAN can give a metal moments that are too large, or that the real one lacks, and can choose the wrong order."], "caution": "Some of these results are doubtful; see the notes after them.", "structure": {"cell": {"a": 2.869, "c": 5.647}, "sites": [["Co", "2g", 0, 0, 0.2586], ["Al", "1c", 0.5, 0.5, 0], ["Ge", "1d", 0.5, 0.5, 0.5]], "relaxed_in": "r²SCAN", "starting_structure": "a calculated one from the Alexandria database"}, "values": {"sites": {"Co": {"Vzz_1e21_V_per_m2": -1.65, "asymmetry": 0.0, "isotope": "59Co", "quadrupole_coupling_size_MHz": 16.8, "highest_NQR_line_MHz": 3.6}, "Al": {"Vzz_1e21_V_per_m2": 0.96, "asymmetry": 0.0, "Vzz_axis": "along c", "isotope": "27Al", "quadrupole_coupling_size_MHz": 3.4, "highest_NQR_line_MHz": 1.02}, "Ge": {"Vzz_1e21_V_per_m2": -2.73, "asymmetry": 0.0, "isotope": "73Ge", "quadrupole_coupling_size_MHz": 12.9, "highest_NQR_line_MHz": 2.15}}}, "ground_state": {"method": "r²SCAN", "program": "dft", "energy_above_hull_meV_per_atom": 77, "magnetic_order": "ferromagnetic"}, "notes_on_the_results": {"notes": ["By Löwdin's projections, Al's p orbital along the axis of Vzz holds 0.77 electrons, and the two across it 0.83 each on average. These counts move charge from anions to cations, so they compare only between sites with like neighbours, and to about 0.03 electron. In our tests an imbalance of under 0.2 electron followed the gradient poorly.", "At Co and Ge, a coarser mesh of k-points may change the gradient by up to a quarter, or by 0.04 × 10²¹ V/m² where it is small."]}, "run_times": {"this_property": ["r²SCAN single point with electric field gradients, 2 runs (4 atoms, spin-polarised): 34 s (7,840 k-points) and 78 s (21,866 k-points) on 16 vCPUs (AMD EPYC).", "r²SCAN single point (4 atoms, 4,536 k-points, spin-polarised): 78 s on 4 vCPUs (AMD EPYC).", "Together these used 35 vCPU-minutes."]}}